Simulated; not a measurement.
{"formula": "YScO2Se", "space_group": "P2_1/m", "property": "point defect", "of": {"defect": "Se vacancy"}, "method": {"name": "HSE06 supercell at one k-point, with the atoms held where r²SCAN left them after a search in PBEsol, and corrected for its size", "program": "VASP 6.6.1, with our DFT code for the band gap and the permittivities, and pydefect 0.10.1 for the correction", "known_error": "Seven anion vacancies' levels were 0.5 eV from measured ones on average."}, "notes": ["Charges from +2 to 0 were calculated, in a supercell of 60 atoms whose images lie 10.1 Å apart. There, at one mean-value k-point, away from Γ, VASP relaxed six defect structures with PBEsol, and then, with r²SCAN, the best at each charge that the defect held. A relaxation stops, often at its first step in the second functional, once it is predicted to gain under 4 meV more in the first or 8 meV in the second, and that gain is counted. One that runs out of steps may have up to 50 meV left. The size correction (after Kumagai and Oba) uses a static permittivity of 11 to 21 by axis.", "The remaining notes are on the crystal's structure and ground state.", "The gap in r²SCAN is typically 20 to 30% too narrow, by our tests."], "caution": "Some of these results are doubtful; see the notes after them.", "structure": {"cell": {"a": 6.378, "b": 3.935, "c": 7.322, "beta": 110.66}, "sites": [["Y", "2e", 0.1879, 0.25, 0.4343], ["Sc", "2e", 0.1562, 0.25, 0.9269], ["O", "2e", 0.9691, 0.25, 0.1038], ["O", "2e", 0.9861, 0.25, 0.6333], ["Se", "2e", 0.5328, 0.25, 0.2551]], "relaxed_in": "r²SCAN", "starting_structure": "a calculated one from the Alexandria database"}, "values": {"host_band_gap_eV": 3.25, "stable_charges": [2, 1, 0], "further_charges_may_be_stable": true, "transition_levels": [{"charges": "+2/+1", "above_valence_band_eV": 1.7, "below_conduction_band_eV": 1.54}, {"charges": "+1/0", "above_valence_band_eV": 2.4, "below_conduction_band_eV": 0.85}]}, "ground_state": {"method": "r²SCAN", "program": "our DFT code", "energy_above_hull_meV_per_atom": 5, "magnetic_order": "none"}, "notes_on_the_results": {"notes": ["VASP then ran HSE06 on three of the defect's structures and on the perfect cell, with the atoms held. Those are the states that were stable in r²SCAN or might become so, and the hybrid hasn't tested any other charge. The valence-band top is the perfect cell's highest level, moved by r²SCAN's step from its k-point to the true top, and the gap of 3.2 eV is HSE06's by our DFT code.", "As the Fermi level rises through the gap, the defect's charge goes from +2 to +1, then 0. (+2/+1) lies 1.70 eV above the valence-band top and 1.54 eV below the conduction-band bottom. (+1/0) lies 2.40 eV above the valence-band top and 0.85 eV below the conduction-band bottom. No negative state was found to be stable in the gap.", "Counting from the valence-band top, the study from r²SCAN's energies, in the same gap, has (+2/+1) at 1.60 eV; (+1/0) at 2.35 eV.", "At a charge of +2, its nearest Sc (at first 2.73 Å away) moves about 0.15 Å outwards, its 3 nearest Y (at first 2.93 to 3.06 Å away) move about 0.15 Å outwards, and its nearest O (at first 3.22 Å away) moves about 0.1 Å inwards. At a charge of +1, with one unpaired electron and 69% of the atoms' spin on three Y and one Sc, its nearest Sc (at first 2.73 Å away) moves by under 0.05 Å on average, its 3 nearest Y (at first 2.93 to 3.06 Å away) move about 0.05 Å outwards, and its nearest O (at first 3.22 Å away) moves about 0.05 Å inwards. At a charge of 0, its nearest Sc (at first 2.73 Å away) moves about 0.05 Å inwards, its 3 nearest Y (at first 2.93 to 3.06 Å away) move by under 0.05 Å on average, and its nearest O (at first 3.22 Å away) moves about 0.05 Å inwards.", "No run was made at a negative charge, since the search stops where PBEsol shows no level of the defect's own for more electrons, so such a state isn't ruled out.", "HSE06 often makes so wide a gap too narrow, by a few tenths of an eV or, in the widest, by over 2 eV, so levels may lie further from one edge or both than is given, and one just inside the true gap may be missed."]}, "run_times": {"this_property": ["Our DFT code, r²SCAN single point (10 atoms, 54 k-points): 9 s on 4 vCPUs (AMD EPYC).", "Our DFT code, HSE06 single point with band energies (10 atoms, 54 k-points, bands at 3 k-points): 46 s on 16 vCPUs (AMD EPYC).", "Our DFT code, r²SCAN single point with band energies (10 atoms, 120 k-points, bands at 4 k-points): 12 s on 4 vCPUs (AMD EPYC).", "Our DFT code, r²SCAN DFPT Γ-point phonons, permittivity and Born charges with their ground state (10 atoms, 54 k-points, further k-points of its own for the field's response): 26 s on 16 vCPUs (AMD EPYC).", "pydefect, finite-size charge corrections, 8 runs: 2 to 3 s each on 4 vCPUs, summing to 19 s.", "Its runs, timed or not, include those on the perfect crystal, and the semilocal search for the defect's structures."]}}